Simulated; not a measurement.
{"formula": "Rb3PuBr6", "space_group": "P2_1/c", "property": "magnetic ground state among collinear orders", "method": {"name": "r²SCAN+rVV10", "program": "dft", "known_error": "On compounds of Ce, Yb and the actinides in our tests, it told rightly whether a magnet has a net moment or is an antiferromagnet in 29 of 41, and gave moments to 30 of 43 that have no magnetic order."}, "notes": ["The moments are spins alone, and a site's is that within a sphere whose radius is about 0.4 of its atom's shortest bond.", "The values with spin–orbit coupling rest on a further run, with no atom moved and the spins started along c. All the others leave it out. A small change in an actinide's spin doesn't show that the coupling matters little.", "A partly filled 5f shell has several states in r²SCAN, and a calculation can end in one that is up to 0.1 eV per atom above the lowest, with another gap and another ranking of the magnetic orders.", "The moments on plutonium are the spins alone, without the orbital moment, which opposes the spin and is usually as large or larger. The real moments on plutonium, and their order, may be quite different, or they may vanish. With five 5f electrons plutonium's real moment is about 1 μB at most, and with six it is zero, so a larger spin here doesn't mean a larger real moment.", "r²SCAN puts the filled 5f levels of plutonium too high and the empty ones too low, so the real gap may be much wider than r²SCAN's, as it was by 1.5 to 2 eV in our tests of three dioxides.", "With spin–orbit coupling a gap in r²SCAN+rVV10 is usually too narrow, so it needn't be nearer the real one than the gap without."], "caution": "Some of these results are doubtful; see the notes after them.", "values": {"magnetic_order": "ferromagnetic", "kind_of_order_is_decided_in_this_method": false, "net_moment_μB_per_formula_unit": 5.0, "magnetisation_T": 0.15, "site_moments_μB": {"Pu": 4.8}, "with_spin_orbit": {"sizes_of_spin_moments_μB": {"Pu": 4.63}, "net_spin_moment_μB_per_formula_unit": 4.85}, "without_it_on_the_same_k_points": {"sizes_of_spin_moments_μB": {"Pu": 4.8}, "net_spin_moment_μB_per_formula_unit": 5.0}}, "structure": {"cell": {"a": 7.82, "b": 8.738, "c": 13.416, "beta": 122.45}, "sites": [["Rb", "2a", 0, 0, 0], ["Rb", "4e", 0.2056, 0.0905, 0.7451], ["Pu", "2d", 0.5, 0, 0.5], ["Br", "4e", 0.1456, 0.1676, 0.4473], ["Br", "4e", 0.271, 0.7169, 0.425], ["Br", "4e", 0.4075, 0.0589, 0.2666]], "relaxed_in": "r²SCAN+rVV10", "starting_structure": "a calculated one from the Alexandria database"}, "ground_state": {"method": "r²SCAN+rVV10", "program": "dft", "energy_above_hull_meV_per_atom": 32}, "notes_on_the_results": {"notes": ["The lowest orders that were compared lie within 1 meV per magnetic atom of each other, so in this method the crystal would order only below about 10 K, if at all, unless other pairs of spins couple more strongly.", "The magnetic order is undecided, since the lowest states are too close to rank with confidence. One of them has opposed spins and no net moment, and the values are for another.", "This is the lowest state found from seven collinear starts. With the full k-points, and relaxed only where that promised a gain, the best other state, in which the share of Pu–Pu pairs that are opposed is all at 7.82 Å and all at 8.01 Å, lies within 0.1 meV per Pu of it."]}}